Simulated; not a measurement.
{"formula": "CaCoSn2", "space_group": "Cmcm", "property": "plasma frequency and Fermi velocity", "method": {"name": "r²SCAN", "program": "The DFT code and BoltzTraP2 26.3.1", "known_error": "In our tests on 28 metals, its plasma frequencies missed the measured ones by 13% in the median and were mostly too high, most of all in the magnets Fe and FeSn, at 1.7 and 2.6 times the measured."}, "notes": ["BoltzTraP2 interpolated the bands from 1872 irreducible k-points. The sums over the Fermi surface are at 300 K, without spin–orbit coupling. The plasma frequency is Drude's, unscreened. All electrons are taken to have one mean free path λ, which isn't calculated. Correlations that make electrons heavier are left out.", "These are the figures of the magnetic order that is given, and can change much with that order.", "The remaining notes are on the crystal's structure and ground state.", "r²SCAN puts the magnetic metals Cr, Fe and Co too low in energy beside many of their compounds, so one that has been made can seem unstable, most of all where that element is among its competing phases."], "caution": "The crystal's structure or ground state is in some doubt; see the notes after the results.", "values": {"plasma_frequency_eV": 3.17, "rms_fermi_velocity_1e5_m_per_s": 4.65, "resistivity_times_mean_free_path_1e-16_ohm_m2": 24.4, "lowest_plasma_frequency_eV": 1.74, "highest_plasma_frequency_eV": 4.1, "resistivity_times_mean_free_path_along_best_axis_1e-16_ohm_m2": 14.5, "resistivity_times_mean_free_path_along_worst_axis_1e-16_ohm_m2": 69.1}, "structure": {"cell": {"a": 4.197, "b": 11.048, "c": 7.338}, "sites": [["Ca", "4c", 0, 0.0615, 0.25], ["Co", "4c", 0, 0.7871, 0.25], ["Sn", "8f", 0, 0.3491, 0.049]], "relaxed_in": "r²SCAN", "starting_structure": "a calculated one from the Alexandria database"}, "ground_state": {"method": "r²SCAN", "program": "dft", "energy_above_hull_meV_per_atom": 105, "magnetic_order": "antiferromagnetic"}, "notes_on_the_results": {"notes": ["The plasma frequency is 4.10 eV along a, 3.21 along c and 1.74 along b, with a root mean square of 3.17. On their own k-mesh, these sums have 0.38 states per eV and atom at the Fermi level.", "The resistivity times λ is 14.5 × 10⁻¹⁶ Ω m² along a, 25.3 along c and 69.1 along b, with a harmonic mean of 24.4.", "The remaining notes are on the crystal's structure and ground state.", "Only some starts reach its moments, and DFT often gives such a metal moments that the real one lacks, so this one's may not be real."]}, "run_times": {"this_property": ["r²SCAN single point with band energies, 13 runs (16 atoms, 270 k-points, spin-polarised): from 44 s (bands at 54 k-points) to 1.8 min (bands at 320 k-points) on 16 vCPUs (AMD EPYC), summing to 16 min.", "BoltzTraP2, band interpolation and Boltzmann transport, 5 runs (16 atoms, 20 bands): from 6 s (54 irreducible k-points) to 19 s (1,872 irreducible k-points) on 4 vCPUs (AMD EPYC), summing to 49 s.", "Together these used 4.3 vCPU-hours."]}}